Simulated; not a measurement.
{"title": "On CaF₂(111), one Ca atom takes 2 py", "sort": "ligand addition", "process": "A model of a step in thermal atomic layer etching. Materials and reagents are varied systematically, so this pair needn't be a known or workable etch.", "surface": "CaF₂(111). The reacting atom is one of the top Ca atoms, chosen for its low coordination. It starts with 7 F as neighbours, of which no F is terminal.", "notation": "Each energy is that of its equation's right side less the left, so it's negative where energy is released. What isn't in square brackets is a gas. py is pyridine.", "series": [{"series": "On fluorides and fluorinated surfaces, a metal atom takes 2 py", "what_changes": "the surface", "here": "CaF₂(111)"}, {"series": "On the (111) face of a fluorite difluoride, a metal atom takes 2 py", "what_changes": "the compound", "here": "CaF₂"}, {"series": "On CaF₂(111), one Ca atom takes 2 of a neutral base", "what_changes": "the ligand", "here": "py"}, {"series": "On CaF₂(111), one Ca atom takes one py after another", "what_changes": "their number", "here": 2}], "method": {"slab": "The slab was cut from the crystal, at r²SCAN+rVV10's lattice, as a stoichiometric and nonpolar one whose ending the learned potential PET-MAD chose. Both its sides were relaxed in r²SCAN+rVV10 before its lowest atoms were held. For this record DFT relaxed all but the 24 held atoms of the slab's 108 (Ca₃₆F₇₂), in a periodic cell of 13.27 by 13.27 Å at 60° (1.52 nm²) that is 27.5 Å high.", "dft": "Plane-wave PAW DFT in our DFT code, with a cutoff of 570 eV (around which the plane waves fade out), the Γ point alone, Gaussian smearing of 0.02 eV and a dipole correction. Each gas is one molecule in a box, at the same cutoff. Structures were converged on r²SCAN+rVV10's own forces, to 0.03 eV/Å unless a doubt says otherwise, by our optimiser, in which a learned potential only chooses the next point. Each energy is then a single point with a search for lower electronic states, magnetic ones included. The values in HSE06-D3(BJ), rev-vdW-DF2, RPBE and ωB97M-V are such single points on r²SCAN+rVV10's structures, and not those methods' own minima or saddles. RPBE has no dispersion term, so can put a state that dispersion binds, as it does a large adsorbed molecule, far too high.", "search": "Each changed surface was searched with the potential PET-MAD-S 1.6, learned from r²SCAN without spin, with D3(BJ) added, in 144 to 480 relaxations from random starts, short hot dynamics, ligands placed anew and hops of anions. Only forms in which every ligand is whole and bonded to the reacting atom, and no other metal atom has moved by over 1.6 Å, were counted. Those counts include a deeper search, from new starts and with more moves of anions, for the surface without its Ca atom and 2 F. The vacancy was also searched without the limit on moves, which gained 0.1 eV at most. Molecules' shapes and spins were searched with the learned potential OrbMol-v2. DFT relaxed the lowest one or few of each, and its own lowest is given. A lower form may exist.", "crystal": "The bulk crystal is CaF₂ in the space group Fm-3m, relaxed in r²SCAN+rVV10, with a 7×7×7 mesh of k-points."}, "known_errors": ["This sort of step hasn't been checked against measurements on surfaces.", "A search with twice the effort and another seed led DFT to a form of one of the changed surfaces over 0.1 eV lower in 11 of 46 repeated cases (by up to 1.33 eV). Those repeats were made without any deeper search. On halides, slabs with 1.5 to 2.1 times the atoms changed 12 cases' energies by 0.076 eV on average (2.1% of their mean size), and by at most 0.22. VASP, on the same structures and where it found the same total moments, changed 26 cases' energies by 0.035 eV on average (1.3% of their mean size), and by at most 0.18. A finer k-mesh changed 24 cases' energies by 0.007 eV on average (0.2% of their mean size), and by at most 0.08.", "With two or more ligands on the atom, one search alone can miss a far lower form. ", "Molecules and crystals passed our check of the changes between like cases, against measured or tabulated enthalpies, which include the vibrations that these energies lack. r²SCAN+rVV10's mean errors, with their shares of the enthalpies' mean size, were 0.17 eV (5%) for 19 sublimations of halides, 0.10 eV (9%) for 13 gaseous dimers and adducts, 0.31 eV (33%) for 9 gas reactions that each exchange two to four F for Cl (half of it from InF₃ alone) and 0.33 eV (35%) for 4 reactions that form gaseous acetylacetonates. In the first two groups its values mostly lie above the enthalpies. On r²SCAN+rVV10's structures the four shares were 4, 8, 50 and 52% in HSE06-D3(BJ); 11, 10, 39 and 46% in rev-vdW-DF2; 43, 42, 41 and 53% in RPBE; 4, 5, 35 and 24% in ωB97M-V.", "Energies are electronic ones, extrapolated to no smearing, with no zero-point, thermal or entropy terms and no spin–orbit coupling. They hold for this slab and coverage, and the slab's size wasn't varied for this case.", "These are differences between minima. No barrier was calculated, nor any decomposition of the ligands, and each gas is the one written molecule, though some would condense or form larger ones."], "values": [{"quantity": "energy for the atom to leave as its plain halide", "definition": "[the starting surface] → [the surface without its Ca atom and 2 F] + CaF₂", "eV": {"r²SCAN+rVV10": 6.55, "HSE06-D3(BJ)": 6.46, "rev-vdW-DF2": 5.92, "RPBE": 4.75, "ωB97M-V": 6.66}, "agreement": "The 4 methods with dispersion agree on the sign, and span 0.74 eV, or 11% of r²SCAN+rVV10's value. RPBE, without dispersion, has the same sign as r²SCAN+rVV10."}, {"quantity": "energy of the whole removal from this site", "definition": "[the starting surface] + 2 pyridine → [the surface without its Ca atom and 2 F] + CaF₂(py)₂", "eV": {"r²SCAN+rVV10": 4.5, "HSE06-D3(BJ)": 4.42, "rev-vdW-DF2": 4.0, "RPBE": 3.28, "ωB97M-V": 4.59}, "agreement": "The 4 methods with dispersion agree on the sign, and span 0.59 eV, or 13% of r²SCAN+rVV10's value. RPBE, without dispersion, has the same sign as r²SCAN+rVV10."}, {"quantity": "energy of the whole removal from the bulk crystal", "definition": "[one Ca atom's share of the bulk crystal] + 2 pyridine → CaF₂(py)₂", "eV": {"r²SCAN+rVV10": 2.57, "HSE06-D3(BJ)": 2.53, "rev-vdW-DF2": 2.2, "RPBE": 1.73, "ωB97M-V": 2.53}, "agreement": "The 4 methods with dispersion agree on the sign, and span 0.37 eV, or 14% of r²SCAN+rVV10's value. RPBE, without dispersion, has the same sign as r²SCAN+rVV10."}], "notes": ["DFT gave no minimum for the Ca atom with 2 py on it. As it relaxed the proposed forms, a ligand was no longer bonded to the reacting atom. So the values that need it aren't given."], "states": {"about": "All of these are r²SCAN+rVV10's, unless a key names another method. An atom's number is its place in the cell, and a bonded neighbour is any atom within about 1.3 times the sum of the covalent radii. A slab's gap and edges are those of the whole thin slab at its k-points, surface states and underside included, so they aren't the material's own. Where a molecule has no bound empty level, its LUMO is a state of its box. The dipole is the whole cell's, and is positive where its positive end is on top. Numbers differ from state to state. Positions are those of the reacting atom, its ligands and their bonded neighbours, or of the atoms around a vacancy, with the vacuum along +z.", "each": [{"state": "the starting surface", "formula": "Ca₃₆F₇₂", "bonded_neighbours_Å": {"Ca16": "F64 2.33, F96 2.35, F65 2.35, F86 2.35, F84 2.35, F67 2.35, F87 2.35"}, "bonds_that_tie_it_to_the_surface_Å": {"Ca16": [2.33, 2.35, 2.35, 2.35, 2.35, 2.35, 2.35]}, "bader_charges_e": {"Ca16": 1.7}, "gap_eV": {"r²SCAN+rVV10": 7.54, "HSE06-D3(BJ)": 8.63}, "band_edges_from_the_vacuum_eV": {"r²SCAN+rVV10": {"highest_filled": -8.5, "lowest_empty": -0.96}, "HSE06-D3(BJ)": {"highest_filled": -9.56, "lowest_empty": -0.93}}, "dipole_e_Å": 0.03, "positions_Å": "Ca16 9.95 9.58 13.05; F64 9.95 9.58 10.71; F65 7.74 9.58 12.25; F67 11.06 7.66 12.26; F84 11.06 11.49 12.26; F86 8.85 7.66 13.84; F87 12.16 9.58 13.84; F96 8.85 11.49 13.85"}, {"state": "the surface with 1 py on its Ca atom", "formula": "Ca₃₆C₅H₅NF₇₂", "other_starts_relaxed_by_dft_lie_higher_by_eV": [0.0], "bonded_neighbours_Å": {"Ca16": "F84 2.37, F65 2.37, F67 2.38, F87 2.40, F86 2.40, F96 2.41, F64 2.44, N109 2.56"}, "bonds_that_tie_it_to_the_surface_Å": {"Ca16": [2.37, 2.37, 2.38, 2.4, 2.4, 2.41, 2.44]}, "ligands'_bonds_to_metal_atoms_Å": ["py: N109–Ca16 2.56"], "rise_from_its_starting_place_Å": 0.12, "bader_charges_e": {"Ca16": 1.69, "N109": -1.29, "sum over the ligands": 0.03}, "gap_eV": {"r²SCAN+rVV10": 5.0, "HSE06-D3(BJ)": 5.87}, "dipole_e_Å": 0.6}, {"state": "pyridine", "formula": "C₅H₅N", "bader_charges_e": {"N1": -1.24}}, {"state": "the surface without its Ca atom and 2 F", "formula": "Ca₃₅F₇₀", "other_starts_relaxed_by_dft_lie_higher_by_eV": [0.26, 0.45], "bonded_neighbours_Å": {"F64": "Ca30 2.25, Ca35 2.25, Ca14 2.38", "F63": "Ca14 2.24, Ca31 2.25, Ca15 2.25", "F66": "Ca21 2.21, Ca23 2.29, Ca15 2.33", "F83": "Ca32 2.21, Ca33 2.29, Ca31 2.33", "F93": "Ca33 2.21, Ca23 2.21", "Ca23": "F93 2.21, F66 2.29, F84 2.37, F37 2.38, F44 2.39, F48 2.43, F86 2.49", "Ca33": "F93 2.21, F83 2.29, F85 2.37, F72 2.38, F44 2.39, F70 2.43, F92 2.49", "Ca35": "F71 2.22, F64 2.25, F74 2.26, F87 2.30, F78 2.31, F90 2.33"}, "gap_eV": {"r²SCAN+rVV10": 6.36, "HSE06-D3(BJ)": 7.39}, "dipole_e_Å": 0.2, "positions_Å": "Ca23 -0.04 7.70 13.10; Ca33 -0.04 11.45 13.10; Ca35 6.43 11.42 12.96; F63 9.95 9.58 10.56; F64 7.56 9.57 12.35; F66 -2.18 7.48 12.32; F83 -2.18 11.68 12.31; F93 -0.58 9.58 14.14"}, {"state": "CaF₂(py)₂", "formula": "CaC₁₀H₁₀N₂F₂", "bonded_neighbours_Å": {"Ca1": "F3 2.07, F2 2.07, N4 2.44, N15 2.44"}, "bader_charges_e": {"Ca1": 1.63, "F2": -0.86, "F3": -0.86, "N4": -1.33, "N15": -1.33}, "homo_lumo_gap_eV": {"r²SCAN+rVV10": 4.0, "HSE06-D3(BJ)": 5.5}, "positions_Å": "Ca1 11.43 8.05 7.43; F2 12.67 9.65 6.98; F3 10.24 6.40 7.81; N4 9.46 9.45 7.12; C5 9.59 10.75 6.84; C6 8.49 11.59 6.71; C7 7.22 11.06 6.88; C8 7.09 9.71 7.18; C9 8.23 8.93 7.29; H10 10.61 11.09 6.72; H11 8.63 12.63 6.48; H12 6.34 11.69 6.79; H13 6.11 9.26 7.32; H14 8.20 7.87 7.52; N15 12.06 8.20 9.78; C16 12.88 9.17 10.19; C17 13.22 9.33 11.53; C18 12.69 8.45 12.46; C19 11.83 7.44 12.03; C20 11.54 7.35 10.68; H21 13.26 9.82 9.41; H22 13.89 10.12 11.83; H23 12.93 8.55 13.51; H24 11.39 6.74 12.73; H25 10.88 6.59 10.27"}, {"state": "CaF₂", "formula": "CaF₂", "bonded_neighbours_Å": {"Ca1": "F3 1.98, F2 1.98"}, "bader_charges_e": {"Ca1": 1.65, "F3": -0.82}}]}, "run_times": ["r²SCAN+rVV10 relaxation in our DFT code, with the learned potential PET-MAD choosing the steps, 10 runs (105 to 130 atoms): 29 to 973 s each on 16 vCPUs (AMD EPYC, Intel Xeon).", "r²SCAN+rVV10 single point in our DFT code, with a search for lower electronic states, 10 runs (105 to 130 atoms): 48 to 415 s each on 16 vCPUs (AMD EPYC, AMD EPYC 9755, Intel Xeon).", "search for low forms with the learned potential PET-MAD and D3(BJ), 7 runs (105 to 130 atoms): 1,836 to 4,658 s each on 16 vCPUs (AMD EPYC).", "search for low forms with the learned potential PET-MAD and D3(BJ) (108 atoms): 2,636 s on 32 vCPUs (AMD EPYC).", "rev-vdW-DF2 single point in our DFT code, with a search for lower electronic states, 4 runs (105 to 119 atoms): 33 to 120 s each on 16 vCPUs (AMD EPYC, AMD EPYC 9755).", "RPBE single point in our DFT code, with a search for lower electronic states, 4 runs (105 to 119 atoms): 28 to 82 s each on 16 vCPUs (AMD EPYC, AMD EPYC 9755).", "HSE06-D3(BJ) single point in our DFT code, with a search for lower electronic states (108 atoms): 13 s on one H100.", "ωB97M-V single point in our DFT code, with a search for lower electronic states, 3 runs (105 to 108 atoms): 31 to 35 s each on one H200.", "HSE06-D3(BJ) single point in our DFT code, with a search for lower electronic states (119 atoms): 507 s on 16 vCPUs (AMD EPYC 9755).", "ωB97M-V single point in our DFT code, with a search for lower electronic states (119 atoms): 2,139 s on 16 vCPUs (Intel Xeon 6975P-C).", "search for a molecule's low forms with the learned potential OrbMol-v2, 3 runs (3 to 25 atoms): 8 to 125 s each on 8 vCPUs (AMD EPYC, Intel Xeon).", "r²SCAN+rVV10 relaxation of a molecule in our DFT code, with the learned potential OrbMol-v2 choosing the steps, 3 runs (3 to 25 atoms): 17 to 208 s each on 16 vCPUs (AMD EPYC).", "r²SCAN+rVV10 single point of a molecule in our DFT code, with a search for lower electronic states, 2 runs (3 to 11 atoms): 32 to 74 s each on 8 vCPUs (AMD EPYC).", "rev-vdW-DF2 single point of a molecule in our DFT code, with a search for lower electronic states, 2 runs (3 to 11 atoms): 20 to 30 s each on 8 vCPUs (AMD EPYC).", "RPBE single point of a molecule in our DFT code, with a search for lower electronic states, 2 runs (3 to 11 atoms): 10 to 16 s each on 8 vCPUs (AMD EPYC).", "HSE06-D3(BJ) single point of a molecule in our DFT code, with a search for lower electronic states, 2 runs (3 to 11 atoms): 27 to 37 s each on 8 vCPUs (AMD EPYC).", "ωB97M-V single point of a molecule in our DFT code, with a search for lower electronic states, 2 runs (3 to 11 atoms): 57 to 92 s each on 8 vCPUs (AMD EPYC).", "HSE06-D3(BJ) single point in our DFT code, with a search for lower electronic states, 2 runs (105 atoms): 15 to 19 s each on one H200.", "r²SCAN+rVV10 single point of a molecule in our DFT code, with a search for lower electronic states (25 atoms): 159 s on 16 vCPUs (AMD EPYC 9755).", "rev-vdW-DF2 single point of a molecule in our DFT code, with a search for lower electronic states (25 atoms): 149 s on 16 vCPUs (Intel Xeon).", "RPBE single point of a molecule in our DFT code, with a search for lower electronic states (25 atoms): 48 s on 16 vCPUs (AMD EPYC).", "HSE06-D3(BJ) single point of a molecule in our DFT code, with a search for lower electronic states (25 atoms): 13 s on one H100.", "ωB97M-V single point of a molecule in our DFT code, with a search for lower electronic states (25 atoms): 32 s on one H100.", "r²SCAN+rVV10 single point of the bulk crystal in our DFT code, with a search for lower electronic states (3 atoms): 4 s on 16 vCPUs (AMD EPYC).", "rev-vdW-DF2 single point of the bulk crystal in our DFT code, with a search for lower electronic states (3 atoms): 3 s on 16 vCPUs (AMD EPYC).", "RPBE single point of the bulk crystal in our DFT code, with a search for lower electronic states (3 atoms): 4 s on 16 vCPUs (AMD EPYC).", "HSE06-D3(BJ) single point of the bulk crystal in our DFT code, with a search for lower electronic states (3 atoms): 34 s on 16 vCPUs (AMD EPYC).", "ωB97M-V single point of the bulk crystal in our DFT code, with a search for lower electronic states (3 atoms): 17 s on one H200."]}